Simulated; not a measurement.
{"property": "formation energy and charge levels of a defect in a 2D semiconductor or insulator", "host": "monolayer arsenene (buckled honeycomb)", "formula": "As", "defect": "the atoms of O₂ on a site of As", "symbol": "O₂_As", "series": ["Groups on a site of As, in monolayer arsenene, with what is put in changing", "Monolayers with O₂ on the site of an atom, with the host changing"], "method": "Plane-wave PAW DFT in our DFT code, on a free-standing monolayer that repeats only in its plane, with no symmetry and no vibrations. r²SCAN+rVV10 made 81 rough relaxations in a cell of 32 sites at one k-point, from different sites, remade bonds, random moves and net spins, and from the lowest neutral shapes among 120 relaxations in a learned potential. The search had no starts from the learned potential PET-MAD. In 3,051 other cases its starts gave a neutral form over 0.1 eV (4% of a typical gap) below the other first starts' in 1.0%, and such a form of another defect in 2.4%. That test covered only neutral states. r²SCAN+rVV10 relaxed the lowest few at each charge in the main cell of 72 sites at Γ, and HSE06, which has no dispersion here, relaxed the lowest few of those, and each charge's shape at the next. r²SCAN+rVV10 also tried HSE06's lowest. rev-vdW-DF2 relaxed only r²SCAN+rVV10's lowest, or failing that HSE06's. Each of these three functionals has its own lattice, which is held. Forces were brought under 0.025 eV/Å. The charges from −2 to +2 were tried. The screened hybrid is a single point on HSE06's structure. It is r²SCAN with a share of exact exchange that follows the sheet's calculated screening, from 8% at short range to 100% at long range. Spin–orbit coupling is only in the values that name it, which are single points with any moment along the normal. Each listed charge's lowest state in the main cell was tested by our DFT code's search for lower electronic states. A charged cell is corrected to a lone defect by our own form of the dielectric-slab correction (after Komsa and others, Phys. Rev. X 4, 031044), with r²SCAN+rVV10's static polarisabilities and the far atoms' potentials.", "lab_check_and_known_error": "This kind missed its lab check for levels, sites and ionisation energies, and passed it for the type of doping. The levels were measured by tunnelling in Mo and W dichalcogenides on substrates, while these sheets are free, and are themselves uncertain by 0.1 to 0.35 eV. With spin–orbit shifts added, HSE06's one-electron levels missed 21 measured depths by 0.30 eV on average (14% of the gap, against a mark of 10%), mostly by being shallower, and ordered 87% of clearly different pairs rightly. Its charge transition levels missed 12 by 0.29 eV (15%), the screened hybrid's by 0.27 (14%), and both ordered only 55% rightly. HSE06 had the measured type of doping in 24 of 26 cases, and the site, shape or spin in 10 of 14, some of them measured on thicker crystals, and two hosts' ionisation energies missed by 3% on average. Before doubtful measurements were set aside those were 25 of 29, 10 of 15 and, for three hosts, 6%. No formation energy was checked against a measurement. In r²SCAN+rVV10, and mostly in Mo and W dichalcogenides, a cell about twice as large moved formation energies and levels by 0.02 eV on average (under 1% of the mean energy or gap), though a shallow carrier's can move by 0.2. In that functional VASP repeated 49 formation energies to 0.02 eV on average (0.7% of their mean size), and 99 levels to under 0.01 eV (0.3% of the gap). In 59 cases from across this kind, a search with three times the starts found an HSE06 state that was over 0.1 eV lower (4% of a typical gap) at 10 of 195 charges, by up to 0.85 eV, though at none in a Mo or W dichalcogenide.", "definitions": "A defect counts as named while its guests stay near their sites and no other atom leaves its own by most of a bond. Other defects of the same atoms, such as swaps, weren't searched in full. Charge transition levels are thermodynamic, between the lowest shapes and spins found at each charge, and include the weakly screened energy of charging a sheet in vacuum. Of the band gaps, only the screened hybrid's and G₀W₀'s have that energy too, so a level just beyond another method's edge (a negative depth) can be inside a free sheet's gap. The screened hybrid's depths can be a few tenths of an eV too large, as its gap is mostly wider than G₀W₀'s and lacks spin–orbit coupling. A substrate or a dielectric would narrow the gap, and make donors and acceptors shallower. A carrier spreads over the cell if its mean weight on the outer half of the atoms is over 60% of that on all. A charge that is only such a carrier isn't counted, and a method that doesn't hold a charge has no value for its levels. A defect that is positive at mid-gap acts as a donor, and one that is negative as an acceptor, while a neutral one may still be a deep trap. There two charges are given where a level lies within 0.1 eV, and a neutral defect's spread carrier counts as given up. The screening length is 2π times the in-plane polarisability. One-electron levels are Kohn–Sham eigenvalues above that method's valence band, aligned by the far atoms with no charge correction. They're among the ten bands on either side of the last filled one, less those that spread over the cell. Without spin or spin–orbit coupling each holds two electrons. HSE06's solid reservoirs have r²SCAN+rVV10's cells, which are scaled to its own minimum unless they hold layers, chains or molecules. In a limit that is rich in one of the host's elements, the monolayer sets the other's, and no further compound is considered. A method in which the monolayer is unstable against its elements has no such limits. Heights count from the bent sheet, and nearest atoms are in Å from the defect's middle, with z along the normal. Moments are Hirshfeld's. A small v is a vacancy.", "notes": ["O₂_As(+1) bends or strains the whole cell, so its energy depends on the cell's size.", "O₂_As(-1) bends or strains the whole cell, so its energy depends on the cell's size.", "At the charge +2, r²SCAN+rVV10 didn't hold a further hole at the defect.", "In r²SCAN+rVV10 the level to the charge -2 lies well inside the conduction band, and isn't listed.", "In HSE06 the charge +1 is stable over less than 0.15 eV, which is within the method's error."], "host_values": {"lattice_constants_Å": {"HSE06": [3.566], "r²SCAN+rVV10": [3.562], "rev-vdW-DF2": [3.593]}, "bonds_in_HSE06_Å": {"As–As": [2.47]}, "band_gap_eV": {"HSE06": 2.27, "screened hybrid": 3.08, "r²SCAN+rVV10": 1.92, "rev-vdW-DF2": 1.56, "r²SCAN+rVV10 with spin–orbit coupling": 1.8, "G₀W₀ from r²SCAN, on HSE06's structure": 3.05}, "valence_band_from_the_vacuum_eV": {"HSE06": -5.86, "screened hybrid": -6.29, "r²SCAN+rVV10": -5.67, "rev-vdW-DF2": -5.49, "r²SCAN+rVV10 with spin–orbit coupling": -5.54}, "static_screening_length_in_r²SCAN+rVV10_Å": 25.6}, "formation_energy_when_neutral_eV": {"caution": "Some of these results are doubtful; see the notes after them.", "from O₂ gas and solid As (R-3m)": {"HSE06": -1.72, "r²SCAN+rVV10": -2.15, "rev-vdW-DF2": -2.28}, "with As from the monolayer itself": {"HSE06": -1.75, "r²SCAN+rVV10": -2.05, "rev-vdW-DF2": -2.16}, "notes_on_the_results": {"caution": ["The defect overlaps its images, so this value depends on the cell's size. In r²SCAN+rVV10 it moves by +0.27 eV from Γ to the zone's boundary. The defect bends or strains the whole cell, so its energies depend on the cell's size, and a substrate would change them."]}}, "charge_with_the_Fermi_level_at_mid_gap": {"HSE06": "0", "screened hybrid": "0", "r²SCAN+rVV10": "0", "rev-vdW-DF2": "0"}, "charges_stable_within_the_gap": {"HSE06": [1, 0, -1], "screened hybrid": [1, 0, -1]}, "charge_transition_levels": [{"transition": "(+1/0)", "caution": "Some of these results are doubtful; see the notes after them.", "from_the_vacuum_eV": {"HSE06": -5.82, "screened hybrid": -5.97, "r²SCAN+rVV10": -5.81, "rev-vdW-DF2": -5.58, "r²SCAN+rVV10 with spin–orbit coupling": -5.8}, "above_the_valence_band_eV": {"HSE06": 0.04, "screened hybrid": 0.33, "r²SCAN+rVV10": -0.15, "rev-vdW-DF2": -0.09, "r²SCAN+rVV10 with spin–orbit coupling": -0.25}, "below_the_conduction_band_eV": {"HSE06": 2.23, "screened hybrid": 2.75, "r²SCAN+rVV10": 2.06, "rev-vdW-DF2": 1.65, "r²SCAN+rVV10 with spin–orbit coupling": 2.05}, "notes_on_the_results": {"caution": ["The defect overlaps its images, so this value depends on the cell's size. In r²SCAN+rVV10 it moves by -0.13 eV from Γ to the zone's boundary."]}}, {"transition": "(0/-1)", "from_the_vacuum_eV": {"HSE06": -4.06, "screened hybrid": -4.08, "r²SCAN+rVV10": -4.1, "rev-vdW-DF2": -4.22, "r²SCAN+rVV10 with spin–orbit coupling": -4.1}, "above_the_valence_band_eV": {"HSE06": 1.8, "screened hybrid": 2.22, "r²SCAN+rVV10": 1.57, "rev-vdW-DF2": 1.27, "r²SCAN+rVV10 with spin–orbit coupling": 1.45}, "below_the_conduction_band_eV": {"HSE06": 0.48, "screened hybrid": 0.86, "r²SCAN+rVV10": 0.35, "rev-vdW-DF2": 0.29, "r²SCAN+rVV10 with spin–orbit coupling": 0.35}}], "agreement_of_the_methods": "HSE06, r²SCAN+rVV10 and rev-vdW-DF2 agree on the sign of the formation energy from the elements, and span 0.56 eV, or 25% of the largest. HSE06, screened hybrid, r²SCAN+rVV10 and rev-vdW-DF2 agree on its charge at mid-gap. From the vacuum, the 4 functionals' (+1/0) levels span 0.39 eV, or 17% of HSE06's gap. From the vacuum, the 4 functionals' (0/-1) levels span 0.16 eV, or 7% of HSE06's gap.", "states": [{"charge": 1, "method": "HSE06", "net_spin_μB": 0, "structure": "One O lies 0.51 Å inwards and 0.61 Å sideways from a site of As, with 2 As at 1.80 and 1.83 Å. From it, that site's other neighbours are 1 As at 3.41 Å. One O lies 0.31 Å beyond the sheet's outer plane of atoms, bridging two atoms, with 2 As at 1.79 Å. Of the host's atoms, these have drawn together: As–As from 3.57 to 2.55 Å. Of the host's atoms, these have drawn apart: As–As from 2.47 to 3.20 Å. The sheet bends by 0.8 Å across the cell.", "Bader_charges_e": ["O -1.21", "O -1.21"], "one_electron_levels_in_the_gap_eV": {"HSE06": ["1.03: empty, 98% on As"], "r²SCAN+rVV10 with spin–orbit coupling": ["0.44 (×2): empty"]}, "charge_correction_eV": 0.7, "nearest_atoms": ["O 0.52 1.09 0.43", "O -0.52 -1.09 1.46", "As -0.70 -0.15 -0.05", "As -0.84 -2.85 1.65", "As 0.77 2.59 -0.60", "As 3.06 -1.04 -0.34", "As -2.74 0.92 0.88", "As -0.99 3.87 0.58", "As 0.94 -3.58 0.11", "As 2.59 3.58 0.77", "As 2.61 -2.48 1.59", "As -2.54 -3.43 -0.09", "As 4.51 0.49 0.97", "As -2.70 2.73 -0.78"], "next_states_found": [{"higher_by_eV": {"HSE06": 0.13}, "net_spin_μB": 0, "structure": "One O lies 0.69 Å inwards and 0.16 Å sideways from a site of As, with 3 As at 1.95, 2.00 and 2.06 Å. One O lies 0.37 Å beyond the sheet's outer plane of atoms, bridging two atoms, with 2 As at 1.76 and 1.83 Å. Of the host's atoms, these have drawn apart: As–As from 2.47 to 3.14 Å. The sheet bends by 0.5 Å across the cell."}]}, {"charge": 0, "method": "HSE06", "net_spin_μB": 1, "structure": "One O lies 0.19 Å inwards and 0.75 Å sideways from a site of As, with 2 As at 1.80 and 1.83 Å. From it, that site's other neighbours are 1 As at 3.31 Å. One O lies 0.47 Å beyond the sheet's outer plane of atoms, bridging two atoms, with 2 As at 1.78 and 1.80 Å. Around a taken site of As, As–As has closed from 3.57 to 3.08 Å. Of the host's atoms, these have drawn apart: As–As from 2.47 to 3.17 Å. The sheet bends by 0.5 Å across the cell.", "largest_moments_μB": ["As 0.66", "As 0.05"], "Bader_charges_e": ["O -1.20", "O -1.21"], "one_electron_levels_in_the_gap_eV": {"HSE06": ["0.17: up, filled, 99% on As", "1.57: down, empty, 96% on As"], "r²SCAN+rVV10 with spin–orbit coupling": ["1.06: empty"]}, "nearest_atoms": ["O 0.46 1.18 0.81", "O -0.46 -1.18 1.56", "As -0.65 -0.08 0.16", "As -0.66 -2.96 1.49", "As 0.80 2.59 -0.31", "As 2.88 -0.58 -0.62", "As -0.94 3.90 0.83", "As -2.73 0.87 1.12", "As 0.90 -3.52 -0.35", "As 2.67 3.63 0.95", "As -2.53 -3.41 -0.12", "As 4.49 0.54 0.82", "As 2.80 -2.51 0.87", "As -2.65 2.72 -0.51"]}, {"charge": -1, "method": "HSE06", "net_spin_μB": 0, "structure": "One O lies 0.83 Å sideways from a site of As, with 2 As at 1.79 and 1.83 Å. From it, that site's other neighbours are 1 As at 3.50 Å. One O lies 0.55 Å beyond the sheet's outer plane of atoms, bridging two atoms, with 2 As at 1.79 Å. Around a taken site of As, As–As has closed from 3.57 to 3.02 Å. Of the host's atoms, these have drawn apart: As–As from 2.47 to 3.15 Å. The sheet bends by 0.6 Å across the cell.", "Bader_charges_e": ["O -1.20", "O -1.21"], "one_electron_levels_in_the_gap_eV": {"HSE06": ["1.14: filled, 98% on As"], "r²SCAN+rVV10 with spin–orbit coupling": ["0.96 (×2): filled"]}, "charge_correction_eV": 0.73, "nearest_atoms": ["O 0.43 1.21 0.98", "O -0.43 -1.21 1.66", "As -0.53 -0.11 0.25", "As -0.62 -2.99 1.55", "As 0.89 2.51 -0.23", "As 2.92 -0.57 -0.72", "As -0.88 3.87 0.83", "As -2.67 0.84 1.13", "As 0.93 -3.51 -0.30", "As 2.73 3.63 1.00", "As 4.46 0.51 0.81", "As -2.48 -3.43 -0.08", "As 2.81 -2.42 0.85", "As -2.58 2.68 -0.50"]}], "lowest_neutral_shapes_of_the_search": [{"method": "r²SCAN+rVV10, roughly, in the small cell", "above_the_lowest_eV": 0.0, "net_spin_μB": 1, "structure": "One O lies 0.24 Å inwards and 0.68 Å sideways from a site of As, with 2 As at 1.81 and 1.84 Å. From it, that site's other neighbours are 1 As at 3.20 Å. One O lies 0.55 Å beyond the sheet's outer plane of atoms, bridging two atoms, with 2 As at 1.80 Å. Around a taken site of As, As–As has closed from 3.56 to 3.13 Å. Of the host's atoms, these have drawn apart: As–As from 2.47 to 3.10 Å. The sheet bends by 0.3 Å across the cell."}, {"method": "r²SCAN+rVV10, roughly, in the small cell", "above_the_lowest_eV": 0.26, "net_spin_μB": 1, "structure": "One O lies 0.44 Å inwards and 0.32 Å sideways from a site of As, with 2 As at 1.82 and 1.86 Å. From it, that site's other neighbours are 1 As at 3.07 Å. One O lies 0.65 Å beyond the sheet's outer plane of atoms, bridging two atoms, with 2 As at 1.81 Å. Around a taken site of As, As–As has closed from 3.56 to 3.08 Å. Of the host's atoms, these have drawn apart: As–As from 2.47 to 3.03 Å. The sheet bends by 0.3 Å across the cell."}, {"method": "r²SCAN+rVV10, roughly, in the small cell", "above_the_lowest_eV": 0.32, "net_spin_μB": 1, "structure": "One As lies 0.33 Å inwards and 1.18 Å sideways from a site of As, with 2 O at 1.79 Å and 1 As at 2.57 Å. From it, that site's other neighbours are 2 As at 3.21 and 3.43 Å. One O lies 0.78 Å sideways from a site of As, with 2 As at 1.79 and 1.85 Å. From it, that site's other neighbours are 1 As at 3.33 Å. One O lies 0.39 Å beyond the sheet's outer plane of atoms, bridging two atoms, with 2 As at 1.79 and 1.81 Å. Those two sites are 2.48 Å apart. The sheet bends by 0.2 Å across the cell."}, {"method": "r²SCAN+rVV10, roughly, in the small cell", "above_the_lowest_eV": 2.1, "net_spin_μB": 1, "structure": "One O lies 0.71 Å sideways from a site of As, with 1 O at 1.45 Å and 1 As at 1.87 Å. From it, that site's other neighbours are 2 As at 2.76 and 2.88 Å. One O lies 0.36 Å outwards and 0.86 Å sideways from a site of As, with 1 O at 1.45 Å and 1 As at 1.86 Å. The sheet bends by 0.2 Å across the cell."}], "run_times": ["r²SCAN+rVV10 single point in our DFT code (32 atoms): 14 s on 4 vCPUs (AMD EPYC).", "r²SCAN+rVV10 rough relaxations of the search, up to eight in turn, in our DFT code, 17 runs (33 atoms): 40 to 2,313 s each on 4 vCPUs (AMD EPYC 9755).", "relaxations with a learned potential, and not DFT (33 atoms): 3 s on one shared H100.", "r²SCAN+rVV10 single point in our DFT code, 5 runs (72 to 73 atoms): 27 to 143 s each on 16 vCPUs (AMD EPYC, AMD EPYC 9755).", "r²SCAN+rVV10 relaxation in our DFT code, 15 runs (73 atoms): 124 to 835 s each on 16 vCPUs (AMD EPYC 9755, Intel Xeon 6975P-C).", "HSE06 single point in our DFT code (72 atoms): 10 s on one H200.", "HSE06 relaxation in our DFT code, 9 runs (73 atoms): 19 to 43 s each on one H100.", "HSE06 search for a lower electronic state in our DFT code, 3 runs (73 atoms): 36 to 39 s each on one H100.", "r²SCAN+rVV10 search for a lower electronic state in our DFT code, 3 runs (73 atoms): 174 to 282 s each on 16 vCPUs (AMD EPYC 9755, Intel Xeon 6975P-C).", "screened hybrid single point in our DFT code (72 atoms): 25 s on one H100.", "screened hybrid single point with a search for a lower electronic state in our DFT code, 3 runs (73 atoms): 40 to 78 s each on one H100.", "rev-vdW-DF2 single point in our DFT code (72 atoms): 40 s on 16 vCPUs (Intel Xeon).", "rev-vdW-DF2 relaxation with a search for a lower electronic state in our DFT code, 3 runs (73 atoms): 153 to 251 s each on 16 vCPUs (AMD EPYC 9755, Intel Xeon 6975P-C).", "r²SCAN+rVV10 spin–orbit single point in our DFT code (72 atoms): 17 s on one H200.", "r²SCAN+rVV10 spin–orbit single point with a search for a lower electronic state in our DFT code, 3 runs (73 atoms): 11 to 29 s each on one H100."]}